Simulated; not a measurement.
{"material": "RhPb2", "space_group": "I4/mcm (140)", "method": "Plane-wave PAW DFT in our DFT code, on a perfect, fully ordered crystal, which may really be disordered, or stable only at another pressure or temperature. The main method, r²SCAN, relaxed it at 0 K within its space group, and searched its primitive cell for a lower electronic or magnetic state. Its Fermi surface is in r²SCAN, PBEsol, LAK (the meta-GGA of Lebeda, Aschebrock and Kümmel), HSE06 and r²SCAN with spin–orbit coupling, all from that structure and any moments, with no further search. Spin–orbit coupling is left out unless it's named. The interpolated bands were cut into sheets at a row of energies, for a thermal mean at 295 K, and Chambers's formula was summed over the electrons' semiclassical orbits on them, without magnetic breakdown. Except in any section on phonons, the scattering isn't calculated. Every state is assumed to have either the same mean free path λ or the same relaxation time, whose size then cancels from the weak-field Hall coefficient. In r²SCAN, PBEsol, LAK, HSE06 and r²SCAN with spin–orbit coupling the sheets are the program's coarser ones, since the run with the usual ones failed. The Hall tensors for assumed scattering in r²SCAN, PBEsol, LAK, HSE06 and r²SCAN with spin–orbit coupling, at 295 K, and any bands' parts of them, come instead from further runs, in which our own code summed the weak-field limit of Chambers's formula over the sheets' triangles, with no orbits. Those sheets were cut at the usual accuracy, though in r²SCAN, PBEsol, LAK, HSE06 and r²SCAN with spin–orbit coupling without the program's optional refinement.", "definitions": "The Hall tensor R is that of E = (R B) × J, and is negative for electrons. Its mean is a third of its trace. The Hall density is 1/|eR|, from that mean, and counts the carriers only for a single round pocket. ρλ is the resistivity times an equal path, and its mean is that of the mean conductivity. The Hall mobility is the size of the mean R over the mean resistivity, so in an anisotropic metal it mixes directions. It's left out where the anisotropy is extreme, or puts it above the mobility for every choice of axes. The ballistic conductance is per area of the named plane. x lies along a, y in the plane of a and b, and z at right angles to both.", "tests": "Our tests, as shares of a Hall tensor's largest component (or of 0.5e-10 m³/C, if that is more), for assumed scattering: in the main method, finer meshes and sheets moved about 4,000 metals' tensors at 0 K by a median 0.3%, about one in 100 by over 10%, and the worst by 56%. Our own sum over the triangles stands in for the orbits where the usual sheets failed, where ρλ differs over tenfold between directions, or where the tensors at 0 and 295 K lie very far apart. In PBEsol, VASP with BoltzTraP2 repeated 131 cells of up to 8 atoms within a median 2.5% for equal paths and 5% for equal times, though a tenth were over about 20% off, and the worst 73%. The finer settings moved the mean transverse magnetoresistance at 100 T nm by a median 0.3% of itself and up to 20%, where it's over 0.001%. HSE06's k-mesh is twice as coarse as the others', and neither it nor the phonons' meshes were tested.", "lab_check": "Our Hall coefficients missed their lab check, which was fixed beforehand for equal paths. In 15 nonmagnetic compounds at room temperature, two of them silicides and none an aluminide, the main method's differed from the measured ones by a median 59%, with one sign wrong, and 5 of 14 elements' signs were wrong too. For equal times the compounds' differed by 57%, with no sign wrong. With the phonons' own scattering they differed by 39%, with no sign wrong, in the 14 that gave a value. Most of the measurements are of films or were read off figures, and three doubtful ones were left out. Other studies of three of our worst misses, which we looked for only afterwards, differ from those used by up to tenfold and lie nearer to ours, so these figures may overstate our errors up to twofold.", "series": ["The Pb–Rh system: Hall coefficients", "Crystals in I4/mcm with 4 Pb and 2 X in the primitive cell: Hall coefficients", "Crystals in I4/mcm with 2 Rh and 4 X in the primitive cell: Hall coefficients"], "doubts": ["Some of these results are doubtful; see the notes after them."], "with_the_phonons'_scattering": "Its phonons weren't calculated, so its stability is unchecked too.", "Hall_coefficient_at_295_K_for_assumed_scattering_1e-10_m3_C": {"r²SCAN": {"equal_mean_free_paths": {"field along a": 1.03, "field along c": -2.67, "mean": -0.202}, "equal_relaxation_times": {"field along a": 3.06, "field along c": -1.23, "mean": 1.63}}, "PBEsol": {"equal_mean_free_paths": {"field along a": 0.368, "field along c": -3.24, "mean": -0.836}, "equal_relaxation_times": {"field along a": 3.15, "field along c": -1.72, "mean": 1.53}}, "LAK": {"equal_mean_free_paths": {"field along a": 1.13, "field along c": -2.66, "mean": -0.131}, "equal_relaxation_times": {"field along a": 2.97, "field along c": -1.27, "mean": 1.56}}, "HSE06": {"equal_mean_free_paths": {"field along a": 1.15, "field along c": -2.69, "mean": -0.132}, "equal_relaxation_times": {"field along a": 2.51, "field along c": -1.59, "mean": 1.15}}, "r²SCAN with spin–orbit coupling": {"equal_mean_free_paths": {"field along a": 1.71, "field along c": -4.25, "mean": -0.28}, "equal_relaxation_times": {"field along a": 7.65, "field along c": -0.385, "mean": 4.97}}}, "its_mean_for_equal_paths": {"sign": "All 5 methods with a value have it negative, though they share that assumption.", "range_across_methods_1e-10_m3_C": 0.705, "as_percent_of_their_mean_size": 220.0, "equal_times_give_the_opposite_sign_in": ["r²SCAN", "PBEsol", "LAK", "HSE06", "r²SCAN with spin–orbit coupling"]}, "by_band_in_r²SCAN_for_equal_paths": {"about": "The bands near the Fermi level, upwards in energy, but for those with next to no part. Two that a screw axis sticks together on a face of the zone count as one.", "bands": [{"percent_of_the_conductivity": 49.9, "part_of_the_mean_Hall_coefficient_1e-10_m3_C": 4.35}, {"percent_of_the_conductivity": 42.2, "part_of_the_mean_Hall_coefficient_1e-10_m3_C": -2.9}, {"percent_of_the_conductivity": 7.8, "part_of_the_mean_Hall_coefficient_1e-10_m3_C": -1.66}]}, "magnetoresistance": {"about": "The rise of the resistivity in a field, in % and to no finer than 0.001, for equal paths. It depends only on the field times the path. A mean is over fields and currents along x, y and z. These values have no lab check.", "transverse_mean": {"r²SCAN": {"100 T nm": 2.9, "1000 T nm": 68.0}, "PBEsol": {"100 T nm": 3.1, "1000 T nm": 70.0}, "LAK": {"100 T nm": 2.9, "1000 T nm": 68.0}, "HSE06": {"100 T nm": 2.9, "1000 T nm": 68.0}, "r²SCAN with spin–orbit coupling": {"100 T nm": 2.1, "1000 T nm": 61.0}}, "longitudinal_mean": {"r²SCAN": {"100 T nm": 1.5, "1000 T nm": 26.0}, "PBEsol": {"100 T nm": 1.6, "1000 T nm": 27.0}, "LAK": {"100 T nm": 1.4, "1000 T nm": 25.0}, "HSE06": {"100 T nm": 1.5, "1000 T nm": 27.0}, "r²SCAN with spin–orbit coupling": {"100 T nm": 1.1, "1000 T nm": 19.0}}, "in_r²SCAN_at_100_T_nm": {"field along x": {"current along x": 1.6, "current along y": 2.7, "current along z": 1.9}, "field along y": {"current along x": 2.7, "current along y": 1.6, "current along z": 1.8}, "field along z": {"current along x": 4.1, "current along y": 4.1, "current along z": 1.3}}}, "Fermi_surface": {"r²SCAN": {"rho_lambda_1e-16_ohm_m2": {"along a": 14.1, "along c": 20.2, "mean": 15.7}, "mean_speed_1e5_m_s": 6.53, "ballistic_conductance_1e15_S_m2": {"(001)": 0.416, "(100)": 0.513, "(110)": 0.505, "(101)": 0.459, "(111)": 0.464}}, "PBEsol": {"rho_lambda_1e-16_ohm_m2": {"along a": 13.8, "along c": 19.4, "mean": 15.2}, "mean_speed_1e5_m_s": 6.05, "ballistic_conductance_1e15_S_m2": {"(001)": 0.428, "(100)": 0.525, "(110)": 0.521, "(101)": 0.474, "(111)": 0.479}}, "LAK": {"rho_lambda_1e-16_ohm_m2": {"along a": 14.1, "along c": 19.9, "mean": 15.6}, "mean_speed_1e5_m_s": 6.59, "ballistic_conductance_1e15_S_m2": {"(001)": 0.419, "(100)": 0.515, "(110)": 0.505, "(101)": 0.462, "(111)": 0.465}}, "HSE06": {"rho_lambda_1e-16_ohm_m2": {"along a": 13.9, "along c": 20.6, "mean": 15.6}, "mean_speed_1e5_m_s": 7.69, "ballistic_conductance_1e15_S_m2": {"(001)": 0.417, "(100)": 0.523, "(110)": 0.512, "(101)": 0.459, "(111)": 0.466}}, "r²SCAN with spin–orbit coupling": {"rho_lambda_1e-16_ohm_m2": {"along a": 18.2, "along c": 21.8, "mean": 19.3}, "mean_speed_1e5_m_s": 5.38, "ballistic_conductance_1e15_S_m2": {"(001)": 0.363, "(100)": 0.396, "(110)": 0.407, "(101)": 0.382, "(111)": 0.385}}}, "at_0_K": {"Hall_coefficient_1e-10_m3_C": {"r²SCAN": {"equal_mean_free_paths": {"field along a": 1.19, "field along c": -2.42, "mean": -0.012}, "equal_relaxation_times": {"field along a": 3.0, "field along c": -1.1, "mean": 1.64}}}, "largest_change_of_a_component_with_finer_meshes_and_sheets_in_r²SCAN": {"equal_mean_free_paths": {"1e-10_m3_C": 0.005, "percent_of_the_largest_component": 0.2}, "equal_relaxation_times": {"1e-10_m3_C": 0.002, "percent_of_the_largest_component": 0.1}}}, "copper_calculated_likewise": {"Hall_coefficient_at_295_K_1e-10_m3_C": {"with_the_phonons'_scattering": {"r²SCAN": -0.399, "PBEsol": -0.389, "RPBE": -0.477}, "equal_mean_free_paths": {"r²SCAN": -0.357, "PBEsol": -0.358, "LAK": -0.35, "HSE06": -0.375}, "equal_relaxation_times": {"r²SCAN": -0.452, "PBEsol": -0.453, "LAK": -0.444, "HSE06": -0.472}}, "transverse_magnetoresistance_at_100_T_nm_percent": {"r²SCAN": 0.027, "PBEsol": 0.027, "LAK": 0.027, "HSE06": 0.028}}, "structure_in_r²SCAN": {"conventional_cell": {"lengths_A": [6.7248, 6.7248, 5.8875], "angles_deg": [90.0, 90.0, 90.0]}, "primitive_vectors_A": [[-3.3624, 3.3624, 2.9437], [3.3624, -3.3624, 2.9437], [3.3624, 3.3624, -2.9437]], "fractional_sites": [["Rh", 0.25, 0.25, 0.0], ["Rh", 0.75, 0.75, 0.0], ["Pb", 0.6658, 0.1658, 0.8315], ["Pb", 0.3342, 0.8342, 0.1685], ["Pb", 0.1658, 0.3342, 0.5], ["Pb", 0.8342, 0.6658, 0.5]]}, "notes_on_the_results": {"doubts": ["In HSE06 the program warned of a possible lower state, with a gap or unpaired spins, though true metals can get that warning too. None was searched for.", "The mean Hall coefficient's sign depends on the scattering: r²SCAN's for equal paths is the opposite of that for equal times, and so may be wrong.", "In r²SCAN its bands' parts of the mean Hall coefficient for equal paths nearly cancel, so unequal scattering could change even its sign."]}, "run_times": ["r²SCAN relaxation of the crystal, with a search for lower electronic states, in our DFT code (6 atoms): 262 s on 32 vCPUs (Intel Xeon).", "r²SCAN Fermi sheets at 295 K, with their orbits in a magnetic field, in our DFT code, in which at least one calculation stopped for want of memory: 63 s on 16 vCPUs (Intel Xeon).", "r²SCAN Fermi sheets at 295 K, with their orbits in a magnetic field, in our DFT code (6 atoms): 120 s on 16 vCPUs (AMD EPYC).", "r²SCAN Fermi sheets at 0 K, with their orbits in a magnetic field, in our DFT code, 2 runs (6 atoms): 40 to 83 s each on 16 vCPUs (AMD EPYC).", "PBEsol Fermi sheets at 295 K, with their orbits in a magnetic field, in our DFT code, in which at least one calculation stopped for want of memory: 58 s on 16 vCPUs (Intel Xeon).", "PBEsol Fermi sheets at 295 K, with their orbits in a magnetic field, in our DFT code (6 atoms): 101 s on 16 vCPUs (Intel Xeon).", "LAK Fermi sheets at 295 K, with their orbits in a magnetic field, in our DFT code, in which at least one calculation stopped for want of memory: 37 s on 16 vCPUs (AMD EPYC).", "LAK Fermi sheets at 295 K, with their orbits in a magnetic field, in our DFT code (6 atoms): 76 s on 16 vCPUs (Intel Xeon).", "HSE06 Fermi sheets at 295 K, with their orbits in a magnetic field, in our DFT code, in which at least one calculation stopped for want of memory: 110 s on 16 vCPUs (Intel Xeon).", "HSE06 Fermi sheets at 295 K, with their orbits in a magnetic field, in our DFT code (6 atoms): 84 s on 16 vCPUs (Intel Xeon).", "r²SCAN with spin–orbit coupling Fermi sheets at 295 K, with their orbits in a magnetic field, in our DFT code, in which at least one calculation stopped for want of memory: 53 s on 16 vCPUs (AMD EPYC).", "r²SCAN with spin–orbit coupling Fermi sheets at 295 K, with their orbits in a magnetic field, in our DFT code (6 atoms): 71 s on 16 vCPUs (Intel Xeon).", "r²SCAN Fermi sheets at 295 K, for the sum over their triangles, in our DFT code (6 atoms): 67 s on 16 vCPUs (Intel Xeon).", "PBEsol Fermi sheets at 295 K, for the sum over their triangles, in our DFT code (6 atoms): 113 s on 16 vCPUs (Intel Xeon).", "LAK Fermi sheets at 295 K, for the sum over their triangles, in our DFT code (6 atoms): 39 s on 16 vCPUs (AMD EPYC).", "HSE06 Fermi sheets at 295 K, for the sum over their triangles, in our DFT code (6 atoms): 59 s on 16 vCPUs (AMD EPYC).", "r²SCAN with spin–orbit coupling Fermi sheets at 295 K, for the sum over their triangles, in our DFT code (6 atoms): 109 s on 16 vCPUs (Intel Xeon)."]}